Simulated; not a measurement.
{"material": "amorphous SiO₂/largely crystalline HfO₂ with an oxide layer of 75% Al and 25% Nb", "family": "dipole layers between amorphous silica and largely crystalline hafnia", "design": {"dopant": "Nb", "codopant": "Al", "share": 75}, "added_cations_1e14_per_cm2": {"Al": 5.44, "Nb": 1.81}, "method": "Learned potentials made this structure. NEP89 quenched the two films, and PET-MAD relaxed them, and then, with every mass set to 25 u, melted the middle of the stack at 5000 K, held it at 3200 K for 4.5 ps, cooled it to 1400 K in 9 ps and then to 100 K, and relaxed it. r²SCAN at 500 eV (PAW, Γ point, dipole correction) then relaxed it for up to 12 steps, towards 0.12 eV/Å. Atoms tagged 0 stayed where the potentials put them, and those tagged 2 moved as one body. The undoped stacks' and crystalline oxides' values were calculated beforehand in the DFT code, with the same PAW files. A threshold shift is the vacuum step of a blank, which is the same stack with a layer of HfO₂, less this stack's.", "check_against_measurements": "This method missed its check: for six elements, differences between mean shifts were 0.32 V off, where 0.25 was allowed and predicting no change gives 0.44. That supports a large change's direction, and not its size. The other quantities are unchecked. Measured with Al alone, in other stacks: +40 mV for each 10¹⁴/cm² (Suarez-Segovia et al., IEEE Electron Device Letters), and +0.12 V for 0.56 nm of its oxide (Zheng et al., IEEE Transactions on Electron Devices, 2022). No measured shift was compared for Nb.", "limits": "There is no silicon channel, gate metal or fixed charge, and the layer was put at the interface by hand. The potentials have no explicit long-range electrostatics. PET-MAD's energies favour large dipoles more than r²SCAN's do, so it probably exaggerates differences between layers. The slab's free faces can set its gap. The melt's height is fixed by an assumed volume for each oxide, which the added thickness mostly repeats.", "note": "This is one small glass. Its step scatters from glass to glass by 0.6 to 1.2 V, depending on the layer, so only the mean of many is a prediction. A state's shares are as the DFT code divides it among the atoms, and another division would give other shares.", "zero_of_the_shifts": "The blank only adds HfO₂ to HfO₂, which should shift nothing, yet its vacuum step lies 0.26 ± 0.05 V from that of the stack with no layer, for an unknown cause. So the zero of these shifts is unsure by about that much, and those from the blank were mostly more negative than the measured ones.", "threshold_shift_of_all_cells_V": {"mean": 0.291, "standard_error": 0.074, "cells": 128, "mean_from_the_stack_with_no_layer": 0.556}, "r2SCAN": {"vacuum_step_hafnia_less_silica_eV": -3.081, "slab_gap_eV": 3.489, "highest_filled_state_shares": {"O": 0.96, "Si": 0.03, "Hf": 0.0, "Al": 0.01, "Nb": 0.0}, "lowest_empty_state_shares": {"O": 0.4, "Si": 0.0, "Hf": 0.6, "Al": 0.0, "Nb": 0.0}, "threshold_shift_V": 1.659, "largest_force_left_eV_per_angstrom": 0.067, "dopants": {"Al": {"effective_coordination_number": 3.86, "oxygen_bond_angstrom": 1.767, "share_of_its_oxygens_on_Si": 0.42, "share_of_its_oxygens_on_Hf": 0.37}, "Nb": {"effective_coordination_number": 3.93, "oxygen_bond_angstrom": 1.87, "share_of_its_oxygens_on_Si": 0.33, "share_of_its_oxygens_on_Hf": 0.33}}, "Si_O_Si_bridges": 40, "oxygens_on_one_Si": 16, "O_O_bonds": 0}, "structure_from_the_learned_potentials": {"cell_angstrom": [10.5, 10.5, 29.0], "elements": "O O Si O O O O O O Si Si O Si Si Si O O O Si O O O Si O O O Si Si O O Si O O O Si O Si O O Si O O O O O Si O Si O Si Si O O Si Si Si O O O O O Si O O O O Si Si O O O O Hf Hf O Hf O O Hf O Hf O O Hf Hf O Hf O Hf O O O O O O Hf O O O O O Hf O Hf O O Hf Hf O O Hf O O O O O O O O O Hf O O O O Hf O O Hf Hf Hf O O Hf O Hf Hf O O O O O Hf O Al O O O O O O O Nb O O O Al Al O O O Al Nb O Al Al", "tags": "1000010001111101010001000001111010010001110111011001110010010001001010101112121211112221212222111111221111212121222121221211221211112222222211221111111111111111111111", "positions_angstrom": [[5.384, 4.439, 10.302], [2.27, 1.735, 8.502], [4.449, 5.534, 6.304], [8.019, 7.15, 5.312], [8.524, 3.012, 6.536], [0.708, 4.29, 10.507], [5.318, 6.712, 5.563], [0.569, 9.319, 8.752], [6.514, 10.289, 7.802], [2.766, 0.744, 9.705], [8.935, 5.542, 12.578], [5.817, 8.73, 9.839], [9.225, 1.298, 12.215], [1.352, 0.269, 12.321], [6.81, 8.898, 8.619], [8.605, 10.331, 12.169], [5.598, 1.404, 5.939], [8.332, 9.034, 9.231], [6.651, 0.181, 6.204], [6.735, 7.722, 7.509], [9.37, 0.597, 7.955], [5.844, 2.033, 15.66], [8.494, 4.187, 7.649], [1.124, 5.967, 8.427], [9.398, 8.479, 7.002], [2.342, 7.92, 7.28], [1.857, 1.486, 6.914], [9.713, 3.703, 10.31], [4.012, 1.187, 10.681], [9.711, 6.94, 12.596], [5.635, 0.737, 14.705], [7.057, 4.287, 8.349], [1.966, 4.855, 14.854], [2.818, 5.676, 6.21], [5.484, 4.293, 8.694], [7.488, 3.698, 17.787], [4.62, 2.615, 6.437], [8.17, 0.663, 5.767], [8.886, 5.684, 7.232], [5.42, 8.339, 11.352], [0.852, 9.295, 12.58], [4.77, 6.88, 11.253], [1.88, 10.378, 6.682], [4.338, 9.411, 11.901], [9.352, 2.204, 10.876], [1.484, 5.634, 9.979], [4.791, 5.529, 7.899], [10.073, 6.996, 18.996], [6.655, 8.371, 12.365], [1.972, 9.331, 7.915], [1.638, 6.504, 6.961], [8.776, 4.774, 11.125], [0.219, 1.307, 12.912], [4.301, 5.356, 11.098], [9.27, 1.555, 6.632], [6.573, 7.714, 5.89], [1.229, 6.974, 10.774], [0.367, 1.914, 6.355], [4.869, 4.063, 5.704], [5.364, 1.089, 13.119], [4.868, 2.918, 8.038], [9.285, 6.987, 6.35], [3.149, 9.836, 8.907], [3.991, 4.908, 12.65], [9.59, 3.572, 8.677], [6.321, 9.27, 5.417], [4.165, 0.501, 12.176], [9.541, 9.507, 8.258], [1.513, 0.566, 10.721], [3.066, 2.214, 6.117], [3.029, 5.2, 10.139], [0.346, 6.641, 5.959], [4.906, 4.602, 19.598], [8.29, 4.462, 19.514], [8.247, 8.833, 17.557], [3.133, 0.745, 22.151], [6.661, 0.492, 20.064], [8.383, 9.837, 21.672], [4.838, 9.668, 19.602], [6.632, 7.432, 23.686], [10.3, 1.6, 18.017], [6.801, 5.996, 16.148], [9.833, 8.389, 19.795], [6.581, 1.934, 18.545], [10.133, 5.993, 22.162], [3.129, 4.619, 23.636], [8.386, 3.328, 23.259], [3.067, 5.749, 20.001], [4.884, 8.58, 23.256], [3.208, 7.47, 16.158], [1.384, 7.109, 21.87], [4.882, 1.864, 21.866], [4.883, 7.111, 21.868], [3.131, 9.869, 23.619], [5.908, 8.467, 16.688], [8.307, 9.794, 19.431], [1.458, 2.308, 18.856], [1.061, 10.485, 17.847], [10.106, 0.397, 19.948], [6.506, 8.512, 19.45], [10.131, 7.431, 23.685], [3.133, 5.992, 22.163], [4.3, 4.673, 15.663], [1.496, 4.154, 19.598], [3.256, 8.496, 19.085], [10.19, 2.338, 16.142], [6.632, 5.995, 22.16], [3.34, 1.845, 18.303], [10.137, 2.179, 23.679], [7.119, 10.413, 14.763], [8.383, 8.583, 23.257], [5.001, 3.248, 17.957], [8.388, 4.587, 21.68], [1.387, 1.863, 21.86], [1.378, 9.835, 21.672], [6.628, 3.225, 20.062], [6.635, 9.875, 23.628], [3.046, 0.357, 19.971], [4.888, 9.836, 21.673], [10.138, 4.621, 23.637], [1.314, 9.504, 19.474], [3.133, 2.175, 23.686], [4.912, 6.117, 18.15], [9.911, 3.357, 19.203], [4.878, 4.585, 21.68], [4.882, 3.328, 23.261], [10.356, 5.744, 20.024], [6.633, 4.622, 23.631], [2.948, 6.777, 17.979], [6.102, 4.012, 16.222], [6.779, 7.055, 17.984], [3.378, 3.243, 19.841], [8.382, 7.112, 21.868], [10.135, 0.744, 22.153], [6.633, 2.182, 23.682], [1.383, 8.579, 23.257], [6.633, 0.746, 22.154], [3.135, 7.429, 23.688], [10.132, 9.873, 23.628], [8.384, 1.863, 21.866], [0.976, 7.457, 18.315], [6.685, 5.822, 19.93], [1.386, 3.328, 23.258], [1.383, 4.584, 21.677], [7.753, 9.31, 13.275], [8.743, 6.306, 18.316], [4.551, 10.118, 15.133], [8.301, 0.939, 18.102], [2.114, 4.87, 17.712], [5.054, 7.143, 14.354], [2.779, 2.347, 16.534], [2.188, 7.055, 13.34], [3.331, 5.92, 14.123], [2.773, 0.684, 12.989], [9.892, 4.5, 13.511], [8.367, 2.081, 13.362], [6.825, 6.71, 14.462], [4.545, 8.426, 15.528], [7.926, 8.13, 14.671], [4.993, 0.582, 18.174], [7.482, 5.669, 13.264], [0.796, 7.604, 12.307], [9.34, 3.093, 14.601], [7.871, 3.789, 15.26], [2.702, 4.014, 16.185], [7.435, 9.153, 16.034]]}, "structure_after_r2SCAN": {"cell_angstrom": [10.5, 10.5, 29.0], "elements": "O O Si O O O O O O Si Si O Si Si Si O O O Si O O O Si O O O Si Si O O Si O O O Si O Si O O Si O O O O O Si O Si O Si Si O O Si Si Si O O O O O Si O O O O Si Si O O O O Hf Hf O Hf O O Hf O Hf O O Hf Hf O Hf O Hf O O O O O O Hf O O O O O Hf O Hf O O Hf Hf O O Hf O O O O O O O O O Hf O O O O Hf O O Hf Hf Hf O O Hf O Hf Hf O O O O O Hf O Al O O O O O O O Nb O O O Al Al O O O Al Nb O Al Al", "tags": "1000010001111101010001000001111010010001110111011001110010010001001010101112121211112221212222111111221111212121222121221211221211112222222211221111111111111111111111", "positions_angstrom": [[5.368, 4.433, 10.303], [2.27, 1.735, 8.502], [4.449, 5.534, 6.304], [8.019, 7.15, 5.312], [8.524, 3.012, 6.536], [0.743, 4.253, 10.506], [5.318, 6.712, 5.563], [0.569, 9.319, 8.752], [6.514, 10.289, 7.802], [2.775, 0.743, 9.691], [8.887, 5.589, 12.47], [5.798, 8.727, 9.824], [9.245, 1.269, 12.172], [1.375, 0.282, 12.319], [6.81, 8.898, 8.619], [8.679, 10.279, 12.135], [5.598, 1.404, 5.939], [8.33, 9.034, 9.237], [6.651, 0.181, 6.204], [6.735, 7.722, 7.509], [9.37, 0.597, 7.955], [5.908, 1.88, 15.653], [8.494, 4.187, 7.649], [1.124, 5.967, 8.427], [9.398, 8.479, 7.002], [2.342, 7.92, 7.28], [1.857, 1.486, 6.914], [9.736, 3.707, 10.287], [4.024, 1.192, 10.662], [9.588, 7.042, 12.568], [5.678, 0.637, 14.622], [7.057, 4.287, 8.349], [1.874, 4.76, 14.746], [2.818, 5.676, 6.21], [5.484, 4.293, 8.694], [7.409, 3.589, 17.606], [4.62, 2.615, 6.437], [8.17, 0.663, 5.767], [8.886, 5.684, 7.232], [5.399, 8.334, 11.327], [0.882, 9.309, 12.616], [4.747, 6.878, 11.26], [1.88, 10.378, 6.682], [4.328, 9.41, 11.896], [9.357, 2.225, 10.876], [1.459, 5.63, 9.969], [4.791, 5.529, 7.899], [10.009, 6.836, 18.809], [6.645, 8.34, 12.33], [1.972, 9.331, 7.915], [1.638, 6.504, 6.961], [8.803, 4.843, 11.013], [0.231, 1.324, 12.891], [4.282, 5.361, 11.066], [9.27, 1.555, 6.632], [6.573, 7.714, 5.89], [1.116, 6.944, 10.775], [0.367, 1.914, 6.355], [4.869, 4.063, 5.704], [5.386, 1.085, 13.076], [4.868, 2.918, 8.038], [9.285, 6.987, 6.35], [3.149, 9.836, 8.907], [3.928, 4.876, 12.597], [9.59, 3.572, 8.677], [6.321, 9.27, 5.417], [4.171, 0.503, 12.146], [9.541, 9.507, 8.258], [1.529, 0.553, 10.722], [3.066, 2.214, 6.117], [3.016, 5.256, 10.111], [0.346, 6.641, 5.959], [4.838, 4.422, 19.408], [8.222, 4.292, 19.327], [8.211, 8.661, 17.433], [3.066, 0.571, 21.955], [6.593, 0.339, 19.858], [8.316, 9.663, 21.476], [4.78, 9.505, 19.4], [6.565, 7.258, 23.489], [10.235, 1.465, 17.819], [6.726, 5.91, 15.99], [9.781, 8.22, 19.629], [6.514, 1.765, 18.301], [10.066, 5.819, 21.966], [3.062, 4.445, 23.44], [8.319, 3.154, 23.062], [3.004, 5.589, 19.816], [4.817, 8.406, 23.06], [3.167, 7.354, 16.002], [1.317, 6.935, 21.674], [4.814, 1.69, 21.669], [4.816, 6.937, 21.671], [3.064, 9.695, 23.423], [5.854, 8.37, 16.581], [8.252, 9.642, 19.258], [1.398, 2.145, 18.656], [0.959, 10.31, 17.648], [10.044, 0.241, 19.769], [6.44, 8.353, 19.299], [10.064, 7.257, 23.489], [3.066, 5.818, 21.966], [4.232, 4.535, 15.507], [1.43, 3.983, 19.406], [3.197, 8.335, 18.882], [10.154, 2.358, 16.034], [6.565, 5.821, 21.963], [3.279, 1.696, 18.11], [10.07, 2.005, 23.483], [7.146, 10.305, 14.671], [8.316, 8.409, 23.061], [4.919, 3.101, 17.782], [8.321, 4.413, 21.483], [1.32, 1.689, 21.664], [1.311, 9.661, 21.476], [6.572, 3.041, 19.85], [6.568, 9.701, 23.432], [2.973, 0.19, 19.774], [4.821, 9.662, 21.477], [10.071, 4.447, 23.44], [1.25, 9.345, 19.268], [3.066, 2.001, 23.489], [4.849, 5.946, 17.975], [9.84, 3.181, 19.043], [4.812, 4.411, 21.484], [4.815, 3.154, 23.064], [10.296, 5.581, 19.834], [6.566, 4.448, 23.434], [2.886, 6.612, 17.8], [6.057, 3.913, 16.056], [6.712, 6.896, 17.83], [3.303, 3.076, 19.673], [8.314, 6.938, 21.672], [10.068, 0.57, 21.956], [6.566, 2.007, 23.485], [1.316, 8.405, 23.061], [6.566, 0.572, 21.958], [3.068, 7.255, 23.492], [10.065, 9.699, 23.431], [8.317, 1.689, 21.67], [0.91, 7.281, 18.118], [6.616, 5.652, 19.756], [1.319, 3.154, 23.062], [1.316, 4.41, 21.481], [7.849, 9.185, 13.181], [8.672, 6.147, 18.149], [4.567, 10.035, 15.024], [8.244, 0.777, 17.899], [2.068, 4.694, 17.543], [5.002, 7.072, 14.234], [2.731, 2.177, 16.336], [2.09, 7.01, 13.296], [3.237, 5.868, 14.054], [2.793, 0.715, 12.978], [9.85, 4.551, 13.392], [8.356, 2.033, 13.31], [6.759, 6.655, 14.303], [4.508, 8.342, 15.392], [7.909, 8.012, 14.592], [4.922, 0.422, 17.988], [7.408, 5.627, 13.104], [0.724, 7.631, 12.282], [9.335, 3.117, 14.469], [7.828, 3.783, 15.087], [2.643, 3.848, 16.002], [7.401, 9.034, 15.93]]}, "run_times": ["melt and quench of 2 cells with the learned potential PET-MAD, 64 runs (166 atoms): 2,433 to 7,485 s each on 4 vCPUs (AMD EPYC, Intel Xeon).", "r²SCAN relaxation, 128 runs (166 atoms): 93 to 1,123 s each on 16 vCPUs (AMD EPYC, Intel Xeon).", "HSE06 single point, 4 runs (166 atoms): 483 to 681 s each on 16 vCPUs (AMD EPYC)."]}